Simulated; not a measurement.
{"formula": "Hf3Rh4", "space_group": "R-3", "property": "electric field gradients and quadrupole couplings", "method": {"name": "r²SCAN", "program": "dft", "known_error": "In our tests on 74 crystals, 83 quadrupole couplings of various elements lay typically 10% from the measured ones, and within 25% four times in five, though small ones can be far off."}, "notes": ["The gradients are for atoms at rest. Vzz is the tensor's principal value of largest size. A coupling is the size of eQVzz/h, for the isotope's tabulated quadrupole moment Q (Stone, IAEA, INDC(NDS)-0833, 2021). A site's number counts its element's sites in the structure's order.", "Spin–orbit coupling is left out, which can move the gradients at and beside Hf. In our tests it moved some heavy elements' by next to nothing, and Bi's in Bi₂Se₃ by over half."], "caution": "Some of these results are doubtful; see the notes after them.", "structure": {"cell": {"a": 12.065, "c": 5.54}, "sites": [["Hf", "18f", 0.0394, 0.2173, 0.2193], ["Rh", "3a", 0, 0, 0], ["Rh", "3b", 0, 0, 0.5], ["Rh", "18f", 0.0449, 0.252, 0.705]], "relaxed_in": "r²SCAN", "starting_structure": "a calculated one from the Alexandria database"}, "values": {"sites": {"Hf": {"Vzz_1e21_V_per_m2": -9.12, "asymmetry": 0.53, "Vzz_axis": "towards a neighbouring Rh", "isotope": "177Hf", "quadrupole_coupling_size_MHz": 743, "highest_NQR_line_MHz": 155}, "Rh1": {"Vzz_1e21_V_per_m2": -12.5, "asymmetry": 0.0}, "Rh2": {"Vzz_1e21_V_per_m2": -8.69, "asymmetry": 0.0}, "Rh3": {"Vzz_1e21_V_per_m2": 4.12, "asymmetry": 0.44}}}, "ground_state": {"method": "r²SCAN", "program": "dft", "energy_above_hull_meV_per_atom": 11, "magnetic_order": "none"}, "notes_on_the_results": {"notes": ["At Rh1, Rh2 and Rh3, a coarser mesh of k-points may change the gradient by up to a quarter, or by 0.04 × 10²¹ V/m² where it is small."]}, "run_times": {"this_property": ["r²SCAN single point with electric field gradients, 2 runs (14 atoms): 29 s (490 k-points) and 43 s (972 k-points) on 16 vCPUs."]}}